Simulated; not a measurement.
{"formula": "TaHSeS", "space_group": "R3m", "property": "one free layer's structure and bands, and the energy to peel it off the crystal", "method": {"name": "r²SCAN+rVV10", "program": "dft", "known_error": "In our tests its exfoliation energies lay within the wide scatter of measurements for three crystals and 35% under the one measurement for a fourth, the gaps of 11 monolayers were on average a fifth narrower than tunnelling spectra give on a substrate (which itself narrows them), and the ionisation energies of three dichalcogenides were within 0.15 eV of the usual values on a substrate, so that with the narrow gaps their affinities came out 0.4 to 0.6 eV too large, while wide-gap BN's ionisation energy was 1.5 eV too small."}, "notes": ["A layer's two faces differ, and the crystal's layers all point one way, so the free layer's energy includes that of the field across it, which the crystal lacks.", "Here k is in the reciprocal vectors of the layer's cell.", "The layer is polar, so its ionisation energies and affinities are for its lower face and then its upper one, by the heights in its structure.", "The layer's values leave out spin–orbit coupling, which can narrow a gap by several tenths of an eV, and move its edges, where they have Ta states.", "The shortest contact between the crystal's layers is Se–S.", "The layer was relaxed with about 14 Å of vacuum between its images, keeping its symmetry, and wasn't tested for distortions or unstable vibrations. Its cell is converged to about 0.3% by its stress, with any steps made between relaxations in fixed cells.", "The space group and the ground state are the bulk crystal's, as are the sizes of the errors in the later notes, though their warnings about the method hold for the layer too.", "The remaining notes are on the crystal's structure and ground state.", "The gap in r²SCAN+rVV10 is typically 20 to 30% too narrow, by our tests.", "With spin–orbit coupling a gap in r²SCAN+rVV10 is usually too narrow, so it needn't be nearer the real one than the gap without."], "caution": "Some of these results are doubtful; see the notes after them.", "values": {"exfoliation_energy_meV_per_Å2": 21.3, "exfoliation_energy_meV_per_atom": 53, "exfoliation_energy_from_a_better_stacking_meV_per_Å2": 21.9, "layer_band_gap_eV": 2.76, "layer_gap_is_direct": false, "layer_least_direct_gap_eV": 3.07, "layer_valence_top_at": "a point near k = (0.07, 0.05)", "layer_conduction_bottom_at": "K", "layer_ionisation_energy_eV": [6.88, 6.35], "layer_electron_affinity_eV": [4.12, 3.59], "layer_step_in_vacuum_level_eV": 0.53, "layer_magnetic_order": "none", "layer_thickness_between_outermost_nuclei_Å": 3.37, "layer_strain_when_freed_percent": 0.0, "layer_spacing_in_the_crystal_Å": 6.53, "shortest_contact_between_layers_Å": 3.71}, "structure": {"free_layer": {"layer_group_in_its_standard_setting": "p3m1", "cell": {"a": 3.373, "b": 3.373, "gamma": 120.0}, "columns": ["element", "x", "y", "height_Å"], "atoms": [["Ta", 0.3333, 0.6667, -0.092], ["H", 0.6667, 0.3333, -0.027], ["Se", 0.0, 0.0, 1.684], ["S", 0.0, 0.0, -1.684]], "relaxed_in": "r²SCAN+rVV10"}, "bulk_crystal": {"cell": {"a": 3.373, "c": 19.578}, "sites": [["Ta", "3a", 0, 0, 0], ["H", "3a", 0, 0, 0.3365], ["Se", "3a", 0, 0, 0.7574], ["S", "3a", 0, 0, 0.5852]], "relaxed_in": "r²SCAN+rVV10", "starting_structure": "a calculated one from the Alexandria database"}}, "ground_state": {"method": "r²SCAN+rVV10", "program": "dft", "energy_above_hull_meV_per_atom": 1, "magnetic_order": "none"}, "notes_on_the_results": {"notes": ["By an estimate from runs of rigid layers, whose atoms were then relaxed, the crystal would gain 0.6 meV/Å² by sliding its layers to another stacking.", "Where the edges lie is less sure than the gap, since other valleys may come close.", "The layer's gap in HSE06 isn't given, since that is set up only for a layer with a gap of its own whose two faces' vacuum levels differ by under 0.5 eV.", "In the DFT code's r²SCAN+rVV10, with no dipole correction, the layer's gap is 2.63 eV with spin–orbit coupling and 2.76 eV without. Without the dipole correction, the field of the layer's images can move both these results, so neither can be set against the 2.76 eV that it has with that correction.", "The gap with spin–orbit coupling isn't given as a value, since its run lacks a dipole correction."]}, "run_times": {"this_property": ["r²SCAN+rVV10 single point, 7 runs (4 atoms): from 6 s (245 k-points) to 13 s (36 k-points, cell with vacuum) on 4 vCPUs (Intel Xeon), summing to 53 s.", "r²SCAN+rVV10 relaxation in a fixed cell, 3 runs (4 atoms, 4 steps): from 7 s (49 k-points, cell with vacuum) to 11 s (245 k-points) on 4 vCPUs (Intel Xeon), summing to 26 s.", "r²SCAN+rVV10 single point with band energies, 6 runs (4 atoms, 49 k-points, cell with vacuum): from 7 s (bands at 15 k-points) to 11 s (bands at 39 k-points) on 4 vCPUs (Intel Xeon), summing to 52 s.", "r²SCAN+rVV10+SOC single point with band energies (4 atoms, 36 k-points, bands at 11 k-points, cell with vacuum): 11 s on 4 vCPUs (Intel Xeon).", "r²SCAN+rVV10+SOC single point with band energies (4 atoms, 36 k-points, with a search for the band edges over many further k-points, cell with vacuum): 6 s on 16 vCPUs (Intel Xeon).", "Together these used 11 vCPU-minutes."]}}